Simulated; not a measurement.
{"formula": "Zr3Al2", "space_group": "P4_2/mnm", "property": "surface energy and work function", "of": {"face": "(1 0 1)", "termination": "Al, with Zr at 0.53 Å beneath it as cut"}, "method": {"name": "r²SCAN on a slab", "program": "dft", "known_error": "In our r²SCAN tests, work functions were 0.2 eV too low on average and up to 0.7 (37 faces of 16 crystals), and five elements' mean surface energies within 21% of measurement; compounds' are untested."}, "notes": ["The surface stress is rough: in our test on one face of a metal, it went from 0.8 to 1.9 N/m with the mesh and the thickness.", "The cut breaks 20.2 Zr–Al (2.83 to 3.06 Å), 17.6 Zr–Zr (3.27 to 3.51 Å) and 5.0 Al–Al (3.00 Å) bonds per nm², for the two new faces together.", "The slab is bare and stoichiometric. A learned potential (PET-OMat) chose its cut and starting positions, from which r²SCAN relaxed it. A reconstruction may have been missed, and no other thickness was tried."], "caution": "The crystal's structure or ground state is in some doubt; see the notes after the results.", "structure": {"cell": {"a": 7.66, "c": 6.977}, "sites": [["Zr", "4d", 0, 0.5, 0.25], ["Zr", "4f", 0.1582, 0.1582, 0], ["Zr", "4g", 0.3025, 0.6975, 0], ["Al", "8j", 0.3792, 0.3792, 0.2151]], "relaxed_in": "r²SCAN", "starting_structure": "a calculated one from the Materials Project", "slab": {"atoms": 40, "thickness_A": 10.3, "surface_cell": {"a": 7.66, "b": 10.36, "gamma": 90.0}}}, "values": {"surface_energy_J_per_m2": 1.8, "work_function_eV": 4.3, "tensile_surface_stress_averaged_over_directions_N_per_m": 1.4, "outer_atoms_move_out_from_slab_middle_A": {"Al": 0.04}}, "ground_state": {"method": "r²SCAN", "program": "dft", "energy_above_hull_meV_per_atom": 37, "magnetic_order": "none"}, "notes_on_the_results": {"notes": ["Another cut of this face gives 1.8 J/m².", "The remaining notes are on the crystal's structure and ground state.", "Learned potentials relaxed some other structures of this formula and put them higher, and DFT didn't calculate them, so one may still be lower."]}, "run_times": {"this_property": ["The learned potential PET-OMat, first guess at the structure, which DFT may not use (20 atoms): 8 s on 4 vCPUs (Intel Xeon).", "The learned potential PET-OMat, screening and relaxations of candidate slabs, 3 runs (at most 112 atoms): from 69 s (1 face) to 3.0 min (14 faces) on 16 vCPUs (Intel Xeon), summing to 5.4 min.", "r²SCAN relaxation in a fixed cell, 5 runs (cell with vacuum): from 49 s (40 atoms, 25 k-points, 6 steps) to 2.3 min (80 atoms, 18 k-points, 6 steps) on 16 vCPUs (AMD EPYC), summing to 7.0 min.", "r²SCAN single point, 9 runs: from 21 s (20 atoms, 640 k-points) to 1.9 min (80 atoms, 32 k-points, cell with vacuum) on 16 vCPUs (AMD EPYC), summing to 9.0 min.", "Together these used 5.7 vCPU-hours.", "These runs were for 5 cuts of its faces together."]}}